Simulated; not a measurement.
{"formula": "Fe2TiO4", "space_group": "C2/c", "property": "magnetic ordering temperature, exchange couplings and magnons", "method": {"name": "r²SCAN linear response, with a classical Monte Carlo", "program": "The DFT code and UppASD 6.0.2"}, "notes": ["The spins are turned slightly, with all the electrons free to relax, and the energy is mapped on E = −Σ J e·e over pairs of unit vectors, so a positive J favours parallel spins.", "The response leaves out the U with which the crystal was relaxed.", "The Curie–Weiss temperature is much rougher than an ordering temperature, and can have the wrong sign where couplings compete.", "A coupling's neighbours are the number of such pairs that an atom of its first site has, on average.", "With the same couplings, quantum spins S would have mean-field and Curie–Weiss temperatures (S + 1)/S times as large as these classical ones.", "An element's sites are numbered as they come in the structure.", "The remaining notes are on the crystal's structure and ground state.", "In our tests on oxides, the gap in r²SCAN with a U missed measured ones by 0.5 eV on average, and was about as often too wide as too narrow.", "r²SCAN+U can choose the wrong magnetic order, or give one to a crystal that really has none."], "caution": "The crystal's structure or ground state is in some doubt; see the notes after the results.", "structure": {"cell": {"a": 10.361, "b": 6.146, "c": 10.282, "beta": 106.91}, "sites": [["Fe", "4a", 0, 0, 0], ["Fe", "4c", 0.25, 0.25, 0], ["Fe", "8f", 0.1842, 0.2514, 0.3078], ["Ti", "4b", 0, 0.5, 0], ["Ti", "4e", 0, 0.7635, 0.25], ["O", "8f", 0.1083, 0.2592, 0.1032], ["O", "8f", 0.1094, 0.4828, 0.8736], ["O", "8f", 0.1114, 0.2752, 0.6215], ["O", "8f", 0.1178, 0.0326, 0.8598]], "relaxed_in": "r²SCAN+U (U = 2.5 eV on Fe and 1.4 eV on Ti)", "starting_structure": "a calculated one from the Materials Project"}, "values": {"curie_temperature_K": 112, "mean_field_temperature_K": 186, "curie_weiss_temperature_K": -150, "model_keeps_the_order": true, "magnon_bandwidth_meV": 38, "mean_spins_with_what_they_induce_μB": {"Fe1": 3.9, "Fe2": 3.93, "Fe3": 3.92}, "chief_couplings": [{"pair": "Fe1–Fe2", "distance_Å": 3.01, "neighbours": 2, "spins": "parallel", "J_meV": 7.5}, {"pair": "Fe2–Fe3", "distance_Å": 3.43, "neighbours": 2, "spins": "opposed", "J_meV": -11.4}, {"pair": "Fe2–Fe3", "distance_Å": 3.6, "neighbours": 2, "spins": "opposed", "J_meV": -9.1}, {"pair": "Fe2–Fe3", "distance_Å": 3.62, "neighbours": 2, "spins": "opposed", "J_meV": -7.7}, {"pair": "Fe1–Fe3", "distance_Å": 3.48, "neighbours": 2, "spins": "opposed", "J_meV": 1.2}, {"pair": "Fe1–Fe3", "distance_Å": 3.54, "neighbours": 2, "spins": "opposed", "J_meV": -12.2}, {"pair": "Fe1–Fe3", "distance_Å": 3.63, "neighbours": 2, "spins": "opposed", "J_meV": -3.1}, {"pair": "Fe3–Fe3", "distance_Å": 3.79, "neighbours": 1, "spins": "parallel", "J_meV": -1.5}]}, "measured": ["Measured on Fe2TiO4 (inverse spinel, Fd-3m): Curie temperature 142 K (weak ferromagnetism from canted sublattices, approximate)."], "ground_state": {"method": "r²SCAN+U", "program": "dft", "energy_above_hull_meV_per_atom": 9, "magnetic_order": "ferrimagnetic"}, "notes_on_the_results": {"notes": ["In this calculation it is an insulator, with a gap of 0.35 eV. That is judged on a k-mesh, between whose points so narrow a gap may close. The moment on Ti2 (0.11 μB) counts as induced, and not as a spin. Induced moments are by Hirshfeld's partitioning.", "All of one atom's couplings add up to: Fe1 +44.8, Fe2 +66.7, Fe3 +36.8 meV. In such a sum each counts as positive where it favours this order. The model fades them out between 7 and 14 Å, and each sum is of the faded ones, though the chief couplings are given whole. In the model, parallel spins lie 42 meV per spin above this order, with the structure held.", "In the model this order is stable against every small turn, so no spiral, canting or other order lies lower.", "The magnons are from linear spin-wave theory without anisotropy, and long waves travel at 7.2 km/s in the fastest direction and 3.7 in the slowest.", "The response is on a k-mesh of 98 points, with a smearing of 0.05 eV.", "For Cr, Mn, Fe and Ni, r²SCAN's couplings are usually too strong (judging by Alaei et al., arXiv:2504.15764). Classical spins order too low, which partly hides that in the temperature.", "The remaining notes are on the crystal's structure and ground state.", "The lowest calculated mixture of competing phases rests on the fitted energy of Fe, with which that metal's compounds are usually off by 0.1 eV for each of its atoms, and seldom by over 0.3. Alloys and other metal-rich compounds of Fe are left out in r²SCAN+U, and one of them might lower the mixture."]}, "run_times": {"this_property": ["r²SCAN single point (28 atoms, 63 k-points, spin-polarised, light settings): 21 s on 16 vCPUs (AMD EPYC).", "r²SCAN single point with exchange couplings (28 atoms, 98 k-points, spin-polarised): 18 min on 16 vCPUs (Intel Xeon).", "UppASD, classical Heisenberg Monte Carlo temperature scan with the model's ground state and spin waves (8 spins and 1,190 couplings per cell, supercells of some thousands of spins): 3.0 min on 2 vCPUs (AMD EPYC).", "Together these used 5.1 vCPU-hours."]}}